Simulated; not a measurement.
{"material": "Ni(111) on Zr-ended SrZrO₃(101) (orthorhombic perovskite structure)", "family": "metal films on oxides and halides", "design": {"metal": "Ni(111)", "substrate": "SrZrO3(101):Zr"}, "interface": "Ni(111) on Zr-ended SrZrO₃(101) (orthorhombic perovskite structure)", "metal_structure": "fcc", "model": "A clean film on a clean face, at 0 K. It is strained to a common cell with at least six of its atoms to a layer, and never to a smaller one or a multiple of that, even where the two lattices match, so it usually meets the face at many different sites. The work of adhesion is the work to part them, or twice the metal's surface energy if that is less. The contact angle follows from it by the Young–Dupré equation.", "method": "r²SCAN+rVV10 with PAW at 450 eV, in the DFT code. The learned potential PET-MAD searched for the face's reconstruction and the film's placing, and DFT relaxed the lowest that it found, with the ceramic's lower half held and the film's outer layers rigid. There is no dipole correction. Each material's crystal and surface energy, and an insulator's band edges, were calculated once beforehand, and aren't among this design's timed runs.", "check_against_measurements": {"summary": "The work of adhesion was compared with published wetting, mostly read at second hand (Harding 1970, Ogino 1973, Li 1992, Gladkikh 2015, and others). Nearly all is of liquid drops, whose works were divided by 0.78, the median ratio of the liquids' measured tensions to the calculated surface energies. On 46 pairs, changes were 0.73 J/m² off, against 0.84 for predicting none, but changes of substrate alone were no better than predicting none, and Fe, Co and Ni on silica came out about 1 J/m² too low. So the least change is supported only for a change of metal. A single contact angle, fitted to all pairs, does better, at 0.60. Pairs that reacted in the laboratory were left out, though some are allowed here, such as Ti on MgO. The angle was not scored, and the height and the barrier are unchecked. Three pairs that were found later, on Y₂O₃ and BaTiO₃, were missed by 0.4 to 0.6 J/m², and leave those figures nearly as they are. Only 16 of the listed crystals were compared, so the rest are unchecked, as are films of Sb, Bi and compounds.", "properties": {"work of adhesion": {"bar": "missed, with an error in a change of 0.73 J/m² where at most 0.45 was allowed, and 73% of signs right where 80% were needed", "least_change_taken_as_resolved": "0.8 J/m²"}}, "failed": {"a work of adhesion's change between two substrates": "an error in a change of 0.68 J/m², against a bar of 0.45 and 0.60 for predicting no change"}}, "known_limit": "The work to part is the strained film's, while the metal's surface energy is the unstrained one. The contact angle, the cap on the work of adhesion and any interface energy therefore mix the two, and may be biased where the strain changes the film's area by over 5%, as it does in this cell. The size of that bias wasn't calculated.", "warnings": ["This face's ending names its highest atoms, or an ionic crystal's highest cation, which needn't make up its whole outer plane.", "The pair was screened for reactions by a potential with no spin, which can miss this metal's."], "work_of_adhesion_J_per_m2": 1.54, "work_to_part_J_per_m2": 1.54, "work_to_part_before_sides_relax_J_per_m2": 2.12, "work_to_part_by_PET_MAD_J_per_m2": 1.24, "given_back_as_sides_relax_J_per_m2": {"film": 0.26, "ceramic": 0.32}, "contact_angle_degrees": 112, "metal_surface_energy_J_per_m2": 2.47, "ceramic_surface_energy_mean_of_both_faces_J_per_m2": 1.44, "first_layer_above_highest_ceramic_atom_angstrom": 2.09, "first_layer_to_nearest_ceramic_atom": {"Ni–Sr": {"least_angstrom": 4.11, "mean_angstrom": 4.76, "film_atoms": 28, "film_atoms_near_the_least": 4, "near_means_within_angstrom": 0.35}, "Ni–O": {"least_angstrom": 1.93, "mean_angstrom": 2.75, "film_atoms": 28, "film_atoms_near_the_least": 8, "near_means_within_angstrom": 0.35}, "Ni–Zr": {"least_angstrom": 2.71, "mean_angstrom": 3.12, "film_atoms": 28, "film_atoms_near_the_least": 12, "near_means_within_angstrom": 0.35}}, "in_the_top_angstrom_of_a_cell_of_the_bare_face": "8 O and 4 Zr", "area_angstrom2": 134.3, "film_principal_strains": [-0.0357, -0.0438], "angle_as_laid_between_film_shortest_in_plane_bond_and_face_shortest_repeat_degrees": 0.0, "k_mesh": [3, 2, 1], "electron_barrier_with_HSE06_edges_eV": 2.37, "ceramic_HSE06_gap_on_its_mesh_eV": 5.34, "barrier_range_over_the_middle_atoms_eV": 0.54, "barrier_definition": "The bulk's HSE06 conduction edge, lined up on the electrostatic potential at the slab's middle atoms, less the slab's r²SCAN+rVV10 Fermi level. The range is the span of those atoms' line-ups. That span is between single sites of a thin, relaxed slab, and isn't the mean's error. In 173 test designs the innermost atoms alone moved the mean by at most about 0.25 eV.", "bulk_HSE06_and_r2SCAN_edges_seconds_on_16_CPUs": 61, "crystals": ["SrZrO₃ is indexed in Pnma, with a = 5.824 Å, b = 8.187 Å, c = 5.776 Å, as DFT relaxed it. It started from the Crystallography Open Database's entry 1528398, which PET-MAD relaxed first."], "structure_relaxed_by_PET_MAD": {"cell_angstrom": [[0.0, 8.187, 0.0], [-16.406, 0.0, 0.0], [0.0, 0.0, 25.686]], "elements": ["Sr", "Sr", "Sr", "Sr", "O", "O", "O", "O", "O", "O", "O", "O", "Sr", "Sr", "Sr", "Sr", "O", "O", "O", "O", "O", "O", "O", "O", "Zr", "Zr", "Zr", "Zr", "Zr", "Zr", "Zr", "Zr", "O", "O", "O", "O", "O", "O", "O", "O", "Sr", "Sr", "Sr", "Sr", "O", "O", "O", "O", "O", "O", "O", "O", "Sr", "Sr", "Sr", "Sr", "O", "O", "O", "O", "O", "O", "O", "O", "Zr", "Zr", "Zr", "Zr", "Zr", "Zr", "Zr", "Zr", "O", "O", "O", "O", "O", "O", "O", "O", "Ni", "Ni", "Ni", "Ni", "Ni", "Ni", "Ni", "Ni", "Ni", "Ni", "Ni", "Ni", "Ni", "Ni", "Ni", "Ni", "Ni", "Ni", "Ni", "Ni", "Ni", "Ni", "Ni", "Ni", "Ni", "Ni", "Ni", "Ni", "Ni", "Ni", "Ni", "Ni", "Ni", "Ni", "Ni", "Ni", "Ni", "Ni", "Ni", "Ni", "Ni", "Ni", "Ni", "Ni", "Ni", "Ni", "Ni", "Ni", "Ni", "Ni", "Ni", "Ni", "Ni", "Ni", "Ni", "Ni", "Ni", "Ni", "Ni", "Ni", "Ni", "Ni", "Ni", "Ni", "Ni", "Ni", "Ni", "Ni", "Ni", "Ni", "Ni", "Ni", "Ni", "Ni", "Ni", "Ni", "Ni", "Ni", "Ni", "Ni", "Ni", "Ni", "Ni", "Ni", "Ni", "Ni", "Ni", "Ni", "Ni", "Ni", "Ni", "Ni", "Ni", "Ni", "Ni", "Ni", "Ni", "Ni", "Ni", "Ni", "Ni", "Ni", "Ni", "Ni", "Ni", "Ni", "Ni", "Ni", "Ni", "Ni", "Ni", "Ni"], "positions_angstrom": [[-2.002, 6.142, 5.512], [-10.205, 6.142, 5.512], [-6.499, 6.141, 5.531], [-14.701, 6.141, 5.531], [-3.818, 3.743, 5.502], [-12.02, 3.743, 5.502], [-3.817, 0.35, 5.502], [-12.02, 0.35, 5.502], [-0.202, 4.5, 5.5], [-8.404, 4.5, 5.5], [-0.201, 7.784, 5.501], [-8.404, 7.784, 5.501], [-5.771, 2.047, 5.718], [-13.973, 2.047, 5.718], [-1.976, 2.047, 5.717], [-10.179, 2.047, 5.717], [-7.9, 2.047, 7.051], [-16.103, 2.047, 7.051], [-6.089, 4.44, 7.231], [-14.292, 4.44, 7.231], [-6.089, 7.843, 7.231], [-14.292, 7.843, 7.231], [-3.619, 6.141, 7.321], [-11.822, 6.141, 7.321], [-8.147, 0.014, 7.489], [-16.35, 0.014, 7.489], [-8.147, 4.08, 7.488], [-16.35, 4.08, 7.488], [-4.026, 8.182, 7.489], [-12.229, 8.182, 7.489], [-4.026, 4.1, 7.489], [-12.229, 4.1, 7.489], [-4.418, 2.047, 7.766], [-12.62, 2.047, 7.766], [-1.981, 3.769, 7.832], [-10.184, 3.769, 7.832], [-1.981, 0.325, 7.832], [-10.184, 0.325, 7.832], [-0.16, 6.141, 7.92], [-8.363, 6.141, 7.92], [-6.194, 6.139, 9.458], [-14.376, 6.141, 9.492], [-2.09, 6.138, 9.593], [-10.306, 6.143, 9.529], [-7.775, 3.746, 9.57], [-15.991, 3.741, 9.61], [-7.775, 0.352, 9.569], [-15.986, 0.351, 9.613], [-4.359, 4.414, 9.64], [-12.557, 4.411, 9.586], [-4.359, 7.865, 9.64], [-12.562, 7.878, 9.591], [-1.831, 2.047, 9.741], [-10.007, 2.049, 9.69], [-5.992, 2.047, 9.796], [-14.174, 2.046, 9.773], [-3.94, 2.045, 11.228], [-12.072, 2.05, 11.133], [-1.951, 4.16, 11.144], [-10.16, 4.174, 11.081], [-1.953, 8.12, 11.141], [-10.159, 8.114, 11.081], [-8.101, 6.142, 11.044], [-16.235, 6.14, 11.155], [-3.954, 8.204, 11.633], [-12.141, 8.231, 11.571], [-8.171, -0.084, 11.557], [-16.356, -0.06, 11.62], [-8.173, 4.18, 11.561], [-16.352, 4.15, 11.618], [-3.953, 4.071, 11.633], [-12.143, 4.057, 11.566], [-0.258, 2.045, 11.888], [-8.177, 2.05, 11.806], [-6.088, 4.105, 11.952], [-14.239, 3.89, 11.897], [-6.087, -0.008, 11.949], [-14.238, 0.214, 11.92], [-3.757, 6.138, 11.978], [-12.308, 6.145, 11.83], [-6.609, 12.272, 13.811], [-6.613, 8.177, 13.815], [-7.867, 6.135, 14.087], [-9.029, 12.264, 14.184], [-7.919, 10.22, 13.7], [-9.054, 8.163, 14.159], [-10.203, 6.113, 14.143], [-11.382, 12.26, 14.186], [-10.232, 10.207, 14.144], [-11.404, 8.164, 14.208], [-12.532, 6.126, 13.725], [-13.809, 12.245, 13.78], [-12.558, 10.226, 14.116], [-13.812, 8.198, 13.786], [-14.922, 6.114, 14.118], [-16.1, 12.268, 14.266], [-14.915, 10.219, 14.197], [-16.092, 8.168, 14.257], [-17.247, 6.131, 14.095], [-18.41, 12.286, 14.066], [-17.212, 10.232, 13.697], [-18.403, 8.198, 14.073], [-19.606, 6.14, 13.792], [-4.326, 12.26, 14.266], [-19.57, 10.227, 14.071], [-4.319, 8.181, 14.274], [-5.517, 6.126, 14.187], [-5.5, 10.212, 14.14], [-5.542, 12.965, 16.176], [-5.543, 8.883, 16.17], [-6.7, 6.854, 16.118], [-7.85, 12.973, 16.114], [-6.719, 10.941, 16.019], [-7.844, 8.894, 16.035], [-9.035, 6.826, 16.164], [-10.212, 12.964, 16.192], [-9.028, 10.904, 16.14], [-10.209, 8.87, 16.192], [-11.396, 6.806, 16.152], [-12.584, 12.985, 16.061], [-11.388, 10.918, 16.175], [-12.574, 8.879, 16.133], [-13.704, 6.849, 16.005], [-14.882, 12.979, 16.168], [-13.726, 10.947, 16.132], [-14.882, 8.87, 16.175], [-16.07, 6.816, 16.19], [-17.253, 12.979, 16.185], [-16.077, 10.904, 16.185], [-17.252, 8.891, 16.145], [-18.431, 6.832, 16.064], [-19.573, 12.981, 16.146], [-18.394, 10.923, 16.048], [-19.573, 8.886, 16.182], [-4.348, 6.808, 16.183], [-4.35, 10.908, 16.192], [-4.352, 5.476, 18.184], [-4.352, 9.57, 18.184], [-5.524, 7.523, 18.184], [-6.696, 5.476, 18.184], [-5.524, 11.617, 18.184], [-6.696, 9.57, 18.184], [-7.868, 7.523, 18.184], [-9.039, 5.476, 18.184], [-7.868, 11.617, 18.184], [-9.039, 9.57, 18.184], [-10.211, 7.523, 18.184], [-11.383, 5.476, 18.184], [-10.211, 11.617, 18.184], [-11.383, 9.57, 18.184], [-12.555, 7.523, 18.184], [-13.727, 5.476, 18.184], [-12.555, 11.617, 18.184], [-13.727, 9.57, 18.184], [-14.898, 7.523, 18.184], [-16.07, 5.476, 18.184], [-14.898, 11.617, 18.184], [-16.07, 9.57, 18.184], [-17.242, 7.523, 18.184], [-18.414, 5.476, 18.184], [-17.242, 11.617, 18.184], [-18.414, 9.57, 18.184], [-19.586, 7.523, 18.184], [-19.586, 11.617, 18.184], [-6.696, 12.299, 20.186], [-6.696, 8.206, 20.186], [-7.868, 6.159, 20.186], [-9.039, 12.299, 20.186], [-7.868, 10.252, 20.186], [-9.039, 8.206, 20.186], [-10.211, 6.159, 20.186], [-11.383, 12.299, 20.186], [-10.211, 10.252, 20.186], [-11.383, 8.206, 20.186], [-12.555, 6.159, 20.186], [-13.727, 12.299, 20.186], [-12.555, 10.252, 20.186], [-13.727, 8.206, 20.186], [-14.898, 6.159, 20.186], [-16.07, 12.299, 20.186], [-14.898, 10.252, 20.186], [-16.07, 8.206, 20.186], [-17.242, 6.159, 20.186], [-18.414, 12.299, 20.186], [-17.242, 10.252, 20.186], [-18.414, 8.206, 20.186], [-19.586, 6.159, 20.186], [-4.352, 12.299, 20.186], [-19.586, 10.252, 20.186], [-4.352, 8.206, 20.186], [-5.524, 6.159, 20.186], [-5.524, 10.252, 20.186]]}, "structure_relaxed_by_DFT": {"cell_angstrom": [[0.0, 8.187, 0.0], [-16.406, 0.0, 0.0], [0.0, 0.0, 25.686]], "elements": ["Sr", "Sr", "Sr", "Sr", "O", "O", "O", "O", "O", "O", "O", "O", "Sr", "Sr", "Sr", "Sr", "O", "O", "O", "O", "O", "O", "O", "O", "Zr", "Zr", "Zr", "Zr", "Zr", "Zr", "Zr", "Zr", "O", "O", "O", "O", "O", "O", "O", "O", "Sr", "Sr", "Sr", "Sr", "O", "O", "O", "O", "O", "O", "O", "O", "Sr", "Sr", "Sr", "Sr", "O", "O", "O", "O", "O", "O", "O", "O", "Zr", "Zr", "Zr", "Zr", "Zr", "Zr", "Zr", "Zr", "O", "O", "O", "O", "O", "O", "O", "O", "Ni", "Ni", "Ni", "Ni", "Ni", "Ni", "Ni", "Ni", "Ni", "Ni", "Ni", "Ni", "Ni", "Ni", "Ni", "Ni", "Ni", "Ni", "Ni", "Ni", "Ni", "Ni", "Ni", "Ni", "Ni", "Ni", "Ni", "Ni", "Ni", "Ni", "Ni", "Ni", "Ni", "Ni", "Ni", "Ni", "Ni", "Ni", "Ni", "Ni", "Ni", "Ni", "Ni", "Ni", "Ni", "Ni", "Ni", "Ni", "Ni", "Ni", "Ni", "Ni", "Ni", "Ni", "Ni", "Ni", "Ni", "Ni", "Ni", "Ni", "Ni", "Ni", "Ni", "Ni", "Ni", "Ni", "Ni", "Ni", "Ni", "Ni", "Ni", "Ni", "Ni", "Ni", "Ni", "Ni", "Ni", "Ni", "Ni", "Ni", "Ni", "Ni", "Ni", "Ni", "Ni", "Ni", "Ni", "Ni", "Ni", "Ni", "Ni", "Ni", "Ni", "Ni", "Ni", "Ni", "Ni", "Ni", "Ni", "Ni", "Ni", "Ni", "Ni", "Ni", "Ni", "Ni", "Ni", "Ni", "Ni", "Ni", "Ni", "Ni"], "positions_angstrom": [[-2.002, 6.142, 5.512], [-10.205, 6.142, 5.512], [-6.499, 6.141, 5.531], [-14.701, 6.141, 5.531], [-3.818, 3.743, 5.502], [-12.02, 3.743, 5.502], [-3.817, 0.35, 5.502], [-12.02, 0.35, 5.502], [-0.202, 4.5, 5.5], [-8.404, 4.5, 5.5], [-0.201, 7.784, 5.501], [-8.404, 7.784, 5.501], [-5.771, 2.047, 5.718], [-13.973, 2.047, 5.718], [-1.976, 2.047, 5.717], [-10.179, 2.047, 5.717], [-7.9, 2.047, 7.051], [-16.103, 2.047, 7.051], [-6.089, 4.44, 7.231], [-14.292, 4.44, 7.231], [-6.089, 7.843, 7.231], [-14.292, 7.843, 7.231], [-3.619, 6.141, 7.321], [-11.822, 6.141, 7.321], [-8.147, 0.014, 7.489], [-16.35, 0.014, 7.489], [-8.147, 4.08, 7.488], [-16.35, 4.08, 7.488], [-4.026, 8.182, 7.489], [-12.229, 8.182, 7.489], [-4.026, 4.1, 7.489], [-12.229, 4.1, 7.489], [-4.418, 2.047, 7.766], [-12.62, 2.047, 7.766], [-1.981, 3.769, 7.832], [-10.184, 3.769, 7.832], [-1.981, 0.325, 7.832], [-10.184, 0.325, 7.832], [-0.16, 6.141, 7.92], [-8.363, 6.141, 7.92], [-6.202, 6.136, 9.446], [-14.385, 6.14, 9.462], [-2.089, 6.139, 9.581], [-10.308, 6.14, 9.506], [-7.767, 3.731, 9.563], [-15.988, 3.729, 9.604], [-7.762, 0.36, 9.565], [-15.986, 0.361, 9.608], [-4.36, 4.426, 9.63], [-12.581, 4.418, 9.58], [-4.368, 7.853, 9.63], [-12.583, 7.864, 9.584], [-1.828, 2.048, 9.742], [-10.014, 2.046, 9.68], [-5.992, 2.048, 9.794], [-14.17, 2.046, 9.774], [-3.934, 2.046, 11.234], [-12.082, 2.046, 11.143], [-1.958, 4.17, 11.162], [-10.166, 4.17, 11.038], [-1.959, 8.112, 11.155], [-10.164, 8.11, 11.041], [-8.093, 6.139, 11.049], [-16.236, 6.14, 11.138], [-3.977, 8.194, 11.595], [-12.145, 8.209, 11.538], [-8.178, -0.072, 11.525], [-16.34, -0.052, 11.587], [-8.183, 4.161, 11.526], [-16.336, 4.143, 11.584], [-3.976, 4.084, 11.598], [-12.147, 4.071, 11.534], [-0.226, 2.046, 11.877], [-8.208, 2.044, 11.807], [-6.098, 4.085, 11.919], [-14.237, 3.9, 11.9], [-6.098, 0.013, 11.937], [-14.238, 0.199, 11.916], [-3.835, 6.14, 11.982], [-12.283, 6.14, 11.843], [-6.616, 12.282, 13.834], [-6.621, 8.183, 13.85], [-7.863, 6.14, 14.123], [-9.023, 12.279, 14.205], [-7.906, 10.229, 13.73], [-9.043, 8.177, 14.189], [-10.202, 6.129, 14.162], [-11.377, 12.273, 14.208], [-10.217, 10.223, 14.165], [-11.394, 8.18, 14.222], [-12.529, 6.134, 13.765], [-13.793, 12.259, 13.829], [-12.55, 10.232, 14.132], [-13.795, 8.204, 13.828], [-14.915, 6.13, 14.139], [-16.095, 12.281, 14.281], [-14.917, 10.231, 14.186], [-16.09, 8.179, 14.281], [-17.245, 6.136, 14.136], [-18.404, 12.286, 14.101], [-17.216, 10.236, 13.722], [-18.404, 8.2, 14.113], [-19.592, 6.146, 13.814], [-4.322, 12.272, 14.292], [-19.569, 10.232, 14.106], [-4.318, 8.194, 14.291], [-5.503, 6.139, 14.168], [-5.504, 10.227, 14.148], [-5.53, 12.976, 16.187], [-5.536, 8.89, 16.188], [-6.692, 6.853, 16.11], [-7.848, 12.976, 16.141], [-6.707, 10.938, 16.039], [-7.848, 8.899, 16.057], [-9.034, 6.835, 16.195], [-10.21, 12.979, 16.21], [-9.028, 10.92, 16.158], [-10.202, 8.884, 16.209], [-11.387, 6.823, 16.167], [-12.57, 12.99, 16.076], [-11.38, 10.928, 16.199], [-12.566, 8.882, 16.149], [-13.709, 6.849, 16.025], [-14.878, 12.984, 16.181], [-13.721, 10.944, 16.128], [-14.886, 8.88, 16.188], [-16.063, 6.826, 16.216], [-17.247, 12.986, 16.209], [-16.071, 10.918, 16.192], [-17.247, 8.898, 16.17], [-18.425, 6.835, 16.1], [-19.57, 12.989, 16.172], [-18.393, 10.927, 16.079], [-19.57, 8.892, 16.206], [-4.343, 6.824, 16.194], [-4.35, 10.919, 16.215], [-4.35, 5.472, 18.213], [-4.35, 9.565, 18.213], [-5.521, 7.518, 18.213], [-6.693, 5.472, 18.213], [-5.521, 11.612, 18.213], [-6.693, 9.565, 18.213], [-7.865, 7.518, 18.213], [-9.037, 5.472, 18.213], [-7.865, 11.612, 18.213], [-9.037, 9.565, 18.213], [-10.209, 7.518, 18.213], [-11.38, 5.472, 18.213], [-10.209, 11.612, 18.213], [-11.38, 9.565, 18.213], [-12.552, 7.518, 18.213], [-13.724, 5.472, 18.213], [-12.552, 11.612, 18.213], [-13.724, 9.565, 18.213], [-14.896, 7.518, 18.213], [-16.068, 5.472, 18.213], [-14.896, 11.612, 18.213], [-16.068, 9.565, 18.213], [-17.24, 7.518, 18.213], [-18.411, 5.472, 18.213], [-17.24, 11.612, 18.213], [-18.411, 9.565, 18.213], [-19.583, 7.518, 18.213], [-19.583, 11.612, 18.213], [-6.693, 12.294, 20.214], [-6.693, 8.201, 20.214], [-7.865, 6.154, 20.214], [-9.037, 12.294, 20.214], [-7.865, 10.248, 20.214], [-9.037, 8.201, 20.214], [-10.209, 6.154, 20.214], [-11.38, 12.294, 20.214], [-10.209, 10.248, 20.214], [-11.38, 8.201, 20.214], [-12.552, 6.154, 20.214], [-13.724, 12.294, 20.214], [-12.552, 10.248, 20.214], [-13.724, 8.201, 20.214], [-14.896, 6.154, 20.214], [-16.068, 12.294, 20.214], [-14.896, 10.248, 20.214], [-16.068, 8.201, 20.214], [-17.24, 6.154, 20.214], [-18.411, 12.294, 20.214], [-17.24, 10.248, 20.214], [-18.411, 8.201, 20.214], [-19.583, 6.154, 20.214], [-4.35, 12.294, 20.214], [-19.583, 10.248, 20.214], [-4.35, 8.201, 20.214], [-5.521, 6.154, 20.214], [-5.521, 10.248, 20.214]]}, "run_times": ["search of a film's placings with PET-MAD (192 atoms): 167 s on 16 vCPUs (Intel Xeon).", "r²SCAN+rVV10 relaxation of a slab, 3 runs (112 to 192 atoms): 120 to 1,786 s each on 60 vCPUs (AMD EPYC, Intel Xeon).", "r²SCAN+rVV10 relaxation of a slab, 2 runs (80 atoms): 89 to 556 s each on 16 vCPUs (AMD EPYC).", "r²SCAN+rVV10 levels of a slab (192 atoms): 400 s on 60 vCPUs (Intel Xeon)."]}